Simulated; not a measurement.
{"formula": "Li2CeS3", "space_group": "C2/c", "property": "elastic stiffness", "method": {"name": "r²SCAN, from the stresses under strains of about 1% with the atoms relaxed, at 0 K", "program": "dft", "known_error": "In our tests of r²SCAN on semiconductors and insulators without moments, the bulk modulus was typically 6% from the measured one (167 crystals), and the shear modulus 4%, mostly too high (57)."}, "notes": ["The constants are the independent ones, in Voigt's notation, with x along a and y in the plane of a and b.", "The first three moduli are a polycrystal's, as Hill's means of Reuss's and Voigt's bounds, and they give the sound speeds and the Debye temperature. The hydrostatic bulk modulus is a single crystal's, in the limit of zero pressure. The minimum conductivity is Cahill's estimate of what vibrations alone would carry in the same solid fully disordered, at high temperature, and isn't the crystal's.", "An elastically stable crystal can still have unstable vibrations.", "The remaining notes are on the crystal's structure and ground state.", "r²SCAN leaves the 4f electron of trivalent Ce at the Fermi level, which can make an insulator a metal. A partly filled 4f shell has several states in r²SCAN, and a calculation can end in one that is up to 0.1 eV per atom above the lowest.", "The gap in r²SCAN is typically 20 to 30% too narrow, by our tests."], "caution": "The crystal's structure or ground state is in some doubt; see the notes after the results.", "values": {"bulk_modulus_GPa": 45.8, "shear_modulus_GPa": 23.9, "young_modulus_GPa": 61.1, "poisson_ratio": 0.28, "elastically_stable": true, "elastic_constants_GPa": {"C11": 63.9, "C12": 29.5, "C13": 26.6, "C22": 80.0, "C23": 32.8, "C33": 98.2, "C44": 26.2, "C55": 20.1, "C66": 24.1, "C15": 3.6, "C25": -0.3, "C35": 0.7, "C46": 0.2}, "density_g_per_cm3": 3.42, "hydrostatic_bulk_modulus_GPa": 44.9, "bulk_modulus_bounds_GPa": [44.9, 46.7], "shear_modulus_bounds_GPa": [23.5, 24.3], "universal_anisotropy_index": 0.2, "bulk_over_shear_modulus": 1.92, "young_moduli_along_x_y_z_GPa": [49.9, 61.4, 80.8], "linear_compressibilities_along_x_y_z_per_TPa": [10.6, 6.46, 5.16], "longitudinal_sound_speed_km_per_s": 4.77, "transverse_sound_speed_km_per_s": 2.64, "mean_sound_speed_km_per_s": 2.95, "debye_temperature_K": 322, "minimum_lattice_thermal_conductivity_W_per_m_K": 0.75}, "structure": {"cell": {"a": 6.559, "b": 11.591, "c": 6.784, "beta": 109.57}, "sites": [["Li", "4e", 0, 0.2437, 0.25], ["Li", "4e", 0, 0.5819, 0.25], ["Ce", "4e", 0, 0.9122, 0.25], ["S", "4c", 0.25, 0.25, 0], ["S", "8f", 0.2459, 0.08, 0.5012]], "relaxed_in": "r²SCAN", "starting_structure": "a calculated one from the Alexandria database"}, "ground_state": {"method": "r²SCAN", "program": "dft", "energy_above_hull_meV_per_atom": 14, "magnetic_order": "none"}, "notes_on_the_results": {"notes": ["The remaining notes are on the crystal's structure and ground state.", "Its Ce comes out tetravalent, with no moment, which is doubtful in a compound without N, O, F or Cl: in our tests Ce was trivalent in all 30 such compounds that had a gap and a measured structure, though most of their formulas ask for that. So the real crystal, if it exists, may have moments on Ce, and then a narrower gap or none, whatever the method's usual error."]}, "run_times": {"this_property": ["r²SCAN relaxation in a fixed cell for the elastic constants, 9 runs (12 atoms, 100 k-points): from 5 s (2 steps) to 22 s (5 steps) on 16 vCPUs, summing to 2.1 min."]}}